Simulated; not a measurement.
{"step": "Ti(C2H5)F3* → TiF3* + C2H5*", "face": "Al₃Ti(110)", "about": "Part of a network of reactions for the thermal atomic layer deposition of Al3Ti on itself. The slab was cut from the crystal at rev-vdW-DF2's lattice (a = 3.833, c = 8.610 Å), and is 8.1 Å thick, with its lowest 57% of atoms held and Al outermost. In rev-vdW-DF2 it had the lowest surface energy of 23 endings of 9 low-index faces that aren't polar, each in its smallest cell, at chemical potentials midway between those of the film's equilibria with its two neighbouring solids. In rev-vdW-DF2's tests of this slab with Cl, CO and an adatom, a finer k-mesh than the energies' moved an energy of adsorption by up to 0.03 eV (1.9%), a wider cell (where the site was the same) by 0.007 eV (0.5%), and more held layers by 0.07 eV (4.5%), where the percentages are of those energies' mean size.", "method": "Plane-wave PAW DFT in our DFT code. rev-vdW-DF2 made the structures and vibrations, from starts that learned potentials proposed, and r²SCAN+rVV10, optB88-vdW and RPBE are single points on those structures. optB88-vdW is close kin to rev-vdW-DF2, so their agreement shows little, and RPBE has no dispersion, so it binds large fragments too weakly. A star marks what is adsorbed. Each fragment is alone in its cell on a clean face, where a film that grows is crowded and rough. Energies are electronic, with no zero-point energy unless they say so. The slab is Al66Ti18, with its lowest 48 atoms held, in a cell of 1.40 nm² by 25 Å, with a dipole correction. Its k-mesh is 2×2 shifted for structures and 3×3 shifted for energies, which are extrapolated from a Gaussian smearing of 0.2 eV. Each energy had a search for lower electronic states. rev-vdW-DF2's also tested for a magnet, and the other methods have spin only where it found one. Wavenumbers are with the slab held still, so by the reduced mass the stretch of a bond to one of its atoms is too low, by up to about half where that atom is much the lighter. Reactants and products are each at their lowest found, and apart, from runs that aren't among those timed here. Atoms count as bonded within 1.22 times the sum of their covalent radii plus 0.1 Å, and hollows of different stacking aren't told apart.", "search": "The learned potential PET-MAD began 18 scans and 40 guesses with the bonds half made, and refined the lowest, which it also tried at 24 other places. Another learned potential climbed from 32 copies of the lowest tops. DFT tried 2 of the lowest paths, and a lower one may exist. Moves between sites and conformers are taken to be faster than the step. One calculator jumped between all these structures, which is the likely cause of any warning on its trajectory's energy.", "known_errors": ["Against 15 barriers of small molecules on Ru, Rh, Ir and NiAl, derived from measurements (three are those of functionals that match molecular beams, one of them RPBE), the mean absolute error was 0.41 eV (46% of the mean size) in rev-vdW-DF2, 0.50 (55%) in r²SCAN+rVV10, 0.35 (39%) in optB88-vdW and 0.16 (18%) in RPBE. On average rev-vdW-DF2 put the 7 from the gas 0.56 eV (77%) too low, the 5 splittings on the surface 0.29 eV (31%) too low and the 3 recombinations 0.28 eV (22%) too high. In rev-vdW-DF2, 29 differences between them of over 0.2 eV (0.87 on average) were 58% off, and 86% had the right sign. So rev-vdW-DF2 missed our pass mark (0.2 eV and 25%, with differences under 50% off and 85% right in sign). RPBE met it. Trends between faces are barely tested. No measured case had a halogen, a precursor or a large ligand, or was on Mo or a silicide.", "In all 26 whole reactions that were checked against tabulated enthalpies (of metal halides, carbonyls and RuO₄), all four methods put the way from the gaseous precursor to the film too far uphill, by a mean 1.6 to 1.9 eV a molecule (47% to 57% of the mean size). Their spread doesn't show this error, and how it's shared among the steps is unknown.", "A random 162 steps were searched again on PET-MAD alone, about three times as hard and from another seed. In rev-vdW-DF2 its top was over 0.1 eV lower (about 14% of a typical barrier) in 24, and that much higher in 11. Only 10 of the lower ones were converged saddles that lead to the products, and those were at most 0.5 eV lower.", "As a test of the program alone, VASP made r²SCAN+rVV10 single points on the same structures for 1099 steps of smaller fragments without spin. Its barriers differed from our DFT code's by a mean 0.004 eV (0.6% of their mean size), and by at most 0.03."], "outcome": "The top is a saddle that was converged on DFT's forces, with a negative curvature along its mode. DFT relaxations from its two sides gave the structures before and after it. Those could stop at 0.05 eV/Å, so either may be a shelf and no true minimum.", "top_above_the_reactants_eV": {"rev-vdW-DF2": 0.98, "r²SCAN+rVV10": 0.96, "optB88-vdW": 0.99, "RPBE": 0.86, "range": "0.13 eV, 14% of their mean size (0.03 eV without RPBE)"}, "reaction_energy_eV": {"rev-vdW-DF2": 0.6, "r²SCAN+rVV10": 0.6, "optB88-vdW": 0.58, "RPBE": 0.37, "range": "0.23 eV, 43% of their mean size (0.02 eV without RPBE)", "signs": "agree"}, "rates": {"about": "By transition-state theory, at kT/h over the highest in free energy of the top and the two sides, with no tunnelling, diffusion or count of equivalent paths. Where two fragments meet, a constant is per site, and is to be multiplied by both coverages. The adsorbate's atoms vibrate harmonically on a rigid slab, with imaginary modes and those under 50 cm⁻¹ raised to that, which understates the entropy of what is loosely bound.", "°C": [200, 300, 400], "forward": {"rev-vdW-DF2_zero_point_change_to_the_top_eV": -0.06, "rev-vdW-DF2_prefactor_over_the_top_at_300_°C_per_s": "4.8e+13", "log10_rate_constant_per_s": {"rev-vdW-DF2": [3.9, 5.7, 6.9], "r²SCAN+rVV10": [4.1, 5.8, 7.1], "optB88-vdW": [3.7, 5.5, 6.8], "RPBE": [5.1, 6.7, 7.8], "range": [1.4, 1.2, 1.0], "range_without_RPBE": [0.4, 0.3, 0.3]}}, "backward": {"rev-vdW-DF2_zero_point_change_to_the_top_eV": -0.04, "rev-vdW-DF2_prefactor_over_the_top_at_300_°C_per_s": "4.6e+12", "log10_rate_constant_per_s": {"rev-vdW-DF2": [9.1, 9.7, 10.2], "r²SCAN+rVV10": [9.3, 9.9, 10.3], "optB88-vdW": [8.6, 9.4, 9.9], "RPBE": [7.8, 8.7, 9.3], "range": [1.5, 1.2, 1.0], "range_without_RPBE": [0.7, 0.5, 0.4]}}}, "in_rev-vdW-DF2": {"apart": {"Ti(C2H5)F3*": "Ti to 4 Al and 1 Ti; C to 1 Al; F to 1 Al (×3)", "TiF3*": "Ti to 4 Al and 1 Ti; F to 1 Al (×3)", "C2H5*": "C to 1 Al"}, "along_the_path": {"before": {"eV_against_the_top_on_the_structures_mesh": -0.96, "parting_Ti1–C2_Å": 2.34, "bonded": "Ti to 4 Al and 1 Ti; C to 1 Al; F to 1 Al (×3)"}, "top": {"eV_against_the_top_on_the_structures_mesh": 0.0, "parting_Ti1–C2_Å": 3.76, "bonded": "Ti to 4 Al and 1 Ti; C to 2 Al; F to 1 Al (×3)"}, "after": {"eV_against_the_top_on_the_structures_mesh": -0.39, "parting_Ti1–C2_Å": 4.72, "bonded": "Ti to 4 Al and 1 Ti; C to 1 Al; F to 1 Al (×3)"}}, "at_the_top": {"bonds_to_the_slab_Å": {"Ti1–Ti(s)": [2.58], "Ti1–Al(s)": [2.76, 2.84, 2.85, 3.04], "C2–Al(s)": [2.19, 2.37], "F9–Al(s)": [1.87], "F10–Al(s)": [1.91], "F11–Al(s)": [1.92]}, "own_bonds_Å": {"C2–C5": 1.53, "Ti1–F9": 2.01, "Ti1–F10": 1.98, "Ti1–F11": 1.97}, "bader_charge_e": -2.21, "bader_charges_e": {"Ti1": 1.16, "C2": -0.8, "C5": 0.02, "F9": -0.85, "F10": -0.86, "F11": -0.85}, "work_function_eV": {"clean": 4.3, "with_it": 4.16}, "d_band_centre_of_the_bonded_atoms_when_clean_eV": 1.23, "moment_of_the_cell_μB": 0.43, "largest_move_of_a_slab_atom_Å": 0.14, "wavenumbers_cm-1": "133i 48 87 109 113 122 141 156 184 199 206 268 277 304 310 370 408 422 474 842 922 977 1131 1182 1348 1367 1431 1439 2819 2895 2916 2971 2990", "structure_Å": "Ti1 0.00 0.00 1.30; C2 -3.04 2.14 1.88; H3 -4.05 1.82 2.20; H4 -2.44 1.25 2.17; C5 -2.64 3.39 2.67; H6 -1.60 3.69 2.46; H7 -2.73 3.23 3.75; H8 -3.27 4.25 2.39; F9 1.20 -1.52 1.84; F10 1.10 1.55 1.87; F11 -1.47 -1.22 1.80; Ti(s) -0.17 0.09 -1.28; Al(s) 1.21 2.28 0.12; Al(s) -1.59 -2.02 0.07; Al(s) -1.60 2.23 0.00; Al(s) 1.28 -2.12 0.07; Al(s) -4.22 2.24 0.04"}}, "doubts": ["Some of these results are doubtful; see the notes after them."], "notes_on_the_results": {"doubts": ["TiF3* has a moment in r²SCAN+rVV10 that differs from rev-vdW-DF2's by over 2 μB, so that energy may include the slab's own magnetism."]}, "run_times": ["a search for a fragment's poses with the learned potential PET-MAD (95 atoms): 986 s on 16 vCPUs (Intel Xeon).", "a search for a step's saddles with the learned potential PET-MAD (95 atoms): 808 s on 16 vCPUs (AMD EPYC).", "rev-vdW-DF2 search for a saddle and its ends in our DFT code, with the learned potential PET-MAD choosing the steps (95 atoms): 1,171 s on 16 vCPUs (Intel Xeon).", "rev-vdW-DF2 relaxation of a slab in our DFT code (84 atoms): 22 s on 16 vCPUs (AMD EPYC).", "rev-vdW-DF2 single point on a slab in our DFT code, with a search for lower electronic states, 3 runs (84 to 95 atoms): 16 to 228 s each on 16 vCPUs (AMD EPYC).", "r²SCAN+rVV10 single point on a slab in our DFT code, with a search for lower electronic states, 2 runs (84 to 95 atoms): 87 to 1,205 s each on 16 vCPUs (AMD EPYC).", "optB88-vdW single point on a slab in our DFT code, with a search for lower electronic states, 2 runs (84 to 95 atoms): 23 to 164 s each on 16 vCPUs (AMD EPYC).", "RPBE single point on a slab in our DFT code, with a search for lower electronic states, 2 runs (84 to 95 atoms): 21 to 775 s each on 16 vCPUs (AMD EPYC, Intel Xeon).", "searches for saddles and their ends with a learned potential, and not DFT (95 atoms): 49 s on one shared H100.", "rev-vdW-DF2 force constants of an adsorbate by finite differences in our DFT code, 2 runs (95 atoms): 576 to 657 s each on 16 vCPUs (AMD EPYC)."]}